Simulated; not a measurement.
{"formula": "Sr2MnMoO6", "space_group": "P2_1/c", "property": "surface energy and band edges", "of": {"face": "(0 0 1)", "terminations": ["O, with 2 Sr at 0.11 Å beneath it as cut", "2 O, with MnMo at 0.26 Å beneath it as cut"]}, "method": {"name": "r²SCAN+U (U = 1.7 eV on Mn and 2.7 eV on Mo) on a slab, with HSE06 for the band edges that are marked so", "program": "dft", "known_error": "Magnets with a gap are untested, and on ten faces of other crystals ionisation energies were on average 0.8 eV too low in r²SCAN and 0.4 eV off in HSE06, and up to 1.7 and 1.1 too low. No slab in those tests had a U."}, "notes": ["The slab was started in the crystal's magnetic order, and no other was tried at the face.", "The band edges are the crystal's own, and leave out the face's states in the gap, which either side may hold.", "The moments are sizes, for each element's outermost atoms, however deep those lie. Each is within a sphere whose radius is about 0.4 of its atom's shortest bond, so a change in that bond at the face changes the value by that alone.", "The cut breaks 18.7 Sr–O (2.54 to 2.81 Å), 3.1 Mn–O (2.14 Å) and 3.1 Mo–O (1.92 Å) bonds per nm², for the two new faces together.", "The slab's two sides differ, so its energy and stress are their means, and any pair of numbers is in the order of the terminations.", "With a U, the d or f electrons at a face may have several states, and no other was sought.", "The slab is bare and stoichiometric. A learned potential (PET-OMat) chose its cut and starting positions, from which r²SCAN+U relaxed it, with its middle held. A reconstruction may have been missed.", "The remaining notes are on the crystal's structure and ground state.", "In our tests on oxides of divalent Mn or Ni, the gap in r²SCAN with a U was mostly too narrow, by up to 1.8 eV.", "r²SCAN+U can choose the wrong magnetic order, or give one to a crystal that really has none."], "caution": "Some of these results are doubtful; see the notes after them.", "structure": {"cell": {"a": 5.662, "b": 5.676, "c": 9.788, "beta": 125.23}, "sites": [["Sr", "4e", 0.2543, 0.0281, 0.7495], ["Mn", "2a", 0, 0, 0], ["Mo", "2d", 0.5, 0, 0.5], ["O", "4e", 0.2011, 0.0128, 0.2642], ["O", "4e", 0.2655, 0.7047, 0.0321], ["O", "4e", 0.3317, 0.2317, 0.034]], "relaxed_in": "r²SCAN+U (U = 1.7 eV on Mn and 2.7 eV on Mo)", "starting_structure": "a measured one from the Crystallography Open Database", "slab": {"atoms": 120, "thickness_A": 24.0, "surface_cell": {"a": 5.68, "b": 11.32, "gamma": 90.0}}}, "values": {"mean_surface_energy_J_per_m2": 1.13, "ionisation_energy_eV": [3.08, 5.16], "electron_affinity_eV": [1.74, 3.82], "ionisation_energy_hse06_eV": [3.66, 5.74], "electron_affinity_hse06_eV": [1.52, 3.61], "filled_surface_states_above_valence_top_eV": 0.38, "mean_tensile_surface_stress_averaged_over_directions_N_per_m": 1.4, "outer_atoms_move_out_from_slab_middle_A": [{"O": 0.01}, {"O": -0.09}], "moment_within_spheres_of_topmost_atoms_μB": [{"Mn": 4.06}, {"Mn": 4.19}], "their_moment_within_spheres_in_the_crystal_μB": [{"Mn": 4.16}, {"Mn": 4.16}]}, "ground_state": {"method": "r²SCAN+U", "program": "dft", "energy_above_hull_meV_per_atom": 0, "magnetic_order": "antiferromagnetic"}, "notes_on_the_results": {"notes": ["The surface stress isn't converged with thickness: a thinner slab gives 1.6 N/m."]}, "run_times": {"this_property": ["The learned potential PET-OMat, first guess at the structure, which DFT may not use (40 atoms): 12 s on 4 vCPUs (Intel Xeon).", "The learned potential PET-OMat, screening and relaxations of candidate slabs, 4 runs: from 78 s (at most 96 atoms, 1 face) to 9.6 min (at most 200 atoms, 9 faces) on 16 vCPUs, summing to 16 min.", "r²SCAN+U relaxation in a fixed cell, 8 runs (spin-polarised, cell with vacuum): from 2.2 min (80 atoms, 4 k-points, 7 steps) to 7.0 min (120 atoms, 6 k-points, 9 steps) on 16 vCPUs (AMD EPYC), summing to 32 min.", "r²SCAN+U single point, 17 runs (spin-polarised): from 21 s (40 atoms, 45 k-points) to 8.3 min (120 atoms, 15 k-points, cell with vacuum) on 16 vCPUs (AMD EPYC), summing to 40 min.", "r²SCAN+U single point with band energies, 5 runs (spin-polarised): from 17 s (40 atoms, 18 k-points, bands at 1 k-point) to 14 min (120 atoms, 15 k-points, bands at 22 k-points, cell with vacuum) on 16 vCPUs (AMD EPYC), summing to 41 min.", "HSE06 single point with band energies (40 atoms, 18 k-points, bands at 5 k-points, spin-polarised): 82 s on 32 vCPUs (AMD EPYC).", "HSE06 single point, 4 runs (80 atoms, spin-polarised, cell with vacuum): from 41 min (3 k-points) to 97 min (4 k-points) on 32 vCPUs (AMD EPYC), summing to 4.7 h.", "Together these used 185 vCPU-hours.", "These runs were for 4 cuts of its faces together."]}}